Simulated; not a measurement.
{"formula": "KErTe2", "space_group": "R-3m", "property": "orbital make-up of the electronic states", "method": {"name": "r²SCAN+rVV10, with Löwdin's projections of the states", "program": "our DFT code", "known_error": "In our tests on 61 crystals, our DFT code and VASP agreed within 0.05 eV on a centre and 1 point on a share nine times in ten, but another choice of orbitals often changes a share by 10 to 60% of itself, and typically moves a centre by 0.1 eV, or by 0.3 for an early metal's d and 0.7 for a metal's p."}, "notes": ["Our DFT code projects the states on free atoms' orbitals, made orthogonal by Löwdin's method, and our own script averages over energy, so counts and shares are approximate.", "A shell's centre is the mean energy of the middle 80% of its filled states, over all its element's atoms, and its marks are the means around their 10% and 90% points. Its count includes its share of the bonds, so a formally empty shell has one too.", "Energies are from the valence-band top, and states are counted down to −17 eV. A shell may have gaps between its marks, so its centre is a mean and needn't be a level. Weight in a distant band can pull a mark far out, and the centre too.", "The shares of the highest filled and the lowest empty state are means over any states that are degenerate with them. Those within 0.3 eV can differ, since a flatter band nearby can outweigh that state.", "The rest of the states lies in shells that aren't named, such as most elements' outer s, or in no orbital, as between the atoms. Most metals' empty p shells aren't projected on, so their neighbours' counts and shares take in part of that weight.", "The d shell of Er is wide enough to take in part of the neighbours' states, so its weight in the filled states can be too high.", "These states are calculated without spin–orbit coupling, which would split Te 5p.", "The remaining notes are on the crystal's structure and ground state.", "Er is calculated as trivalent, with its 4f electrons held in the core, so their moment and levels are left out. Its PAW file is pslibrary's, regenerated with an added f projector that was set by agreement with VASP.", "The gap in r²SCAN+rVV10 is typically 20 to 30% too narrow, by our tests.", "With spin–orbit coupling a gap in r²SCAN+rVV10 is usually too narrow, so it needn't be nearer the real one than the gap without.", "The ground state's values with spin–orbit coupling are our DFT code's without it, plus the changes that VASP finds in r²SCAN, since our DFT code can't add it with our PAW files that hold 4f electrons in the core."], "caution": "The crystal's structure or ground state is in some doubt; see the notes after the results.", "values": {"filled_shells": {"K 3p": {"electrons_per_atom": 6.0, "centre_eV": -13.88, "lower_mark_eV": -14.0, "upper_mark_eV": -13.8}, "Er 5d": {"electrons_per_atom": 1.8, "centre_eV": null, "lower_mark_eV": null, "upper_mark_eV": -1.3}, "Te 5s": {"electrons_per_atom": 1.7, "centre_eV": -10.24, "lower_mark_eV": -10.7, "upper_mark_eV": -9.7}, "Te 5p": {"electrons_per_atom": 4.8, "centre_eV": -1.81, "lower_mark_eV": -3.1, "upper_mark_eV": -0.8}}, "shares_within_0.3_eV_of_the_valence_band_top_percent": {"Te 5p": 95, "Er 5d": 3, "the rest": 2}, "shares_within_0.3_eV_of_the_conduction_band_bottom_percent": {"Er 5d": 77, "Te 5p": 7, "the rest": 15}, "shares_of_the_highest_filled_state_percent": {"Te 5p": 99, "the rest": 1}, "shares_of_the_lowest_empty_state_percent": {"Er 5d": 78, "Te 5p": 6, "the rest": 16}}, "structure": {"cell": {"a": 4.42, "c": 24.286}, "sites": [["K", "3a", 0, 0, 0], ["Er", "3b", 0, 0, 0.5], ["Te", "6c", 0, 0, 0.2365]], "relaxed_in": "r²SCAN+rVV10", "starting_structure": "a measured one from the Crystallography Open Database"}, "ground_state": {"method": "r²SCAN+rVV10", "program": "our DFT code", "energy_above_hull_meV_per_atom": 0, "magnetic_order_without_4f_moments": "none"}, "notes_on_the_results": {"notes": ["Part of Er 5d lies far down, among the s bands, which pull its lower mark down to −9.2 eV, and can pull its centre too, which comes out at −2.64 eV, so neither is given as a value.", "The highest energy at which K 3p holds most of the states is −13.83 eV, and the next band begins 2.75 eV above that.", "The remaining notes are on the crystal's structure and ground state.", "The ground state's band edges weren't searched for again with spin–orbit coupling, so its gap with that may be too wide."]}, "run_times": {"this_property": ["Our DFT code, r²SCAN+rVV10 single point with density of states (4 atoms, 7×7×7 k-mesh, 15×15×15 k-mesh for the density of states): 12 s on 16 vCPUs (AMD EPYC)."]}}